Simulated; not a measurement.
{"formula": "Sr2RuO4", "space_group": "I4/mmm", "property": "sound speeds, the Debye temperature, and rough estimates of the thermal conductivity", "method": {"name": "Christoffel's equation for sound, starting from the crystal as relaxed in vdW-DF-cx", "program": "VASP 6.6.1", "run_in": "vdW-DF-cx", "by_quantity": ["Debye temperature, longitudinal speed of sound, transverse speed of sound: vdW-DF-cx, from the elastic constants"], "in_general": "The elastic constants, from strained cells in the ground state's own method, give the speeds and the Debye temperature. Cahill's model gives the conductivity of a glass, and Slack's formula a rough one for the crystal, with no scattering calculated and the anharmonicity guessed from Poisson's ratio. In our test on 51 measured crystals, with r²SCAN's elastic constants, Slack's was typically off by a factor of 2.6, either way. The ground state's own program gives the stresses. Our own scripts fit the elastic constants to them, and apply the published formulas.", "caveats": ["The ground state's runs didn't search the filling of the open d or f shell, so a state of lower energy, perhaps with a gap, may have been missed."]}, "values": {"longitudinal_sound_speed_of_a_polycrystal_in_km/s": 6.32, "shear_sound_speed_of_a_polycrystal_in_km/s": 3.36, "Debye_mean_of_the_sound_speeds_in_km/s": 3.74, "highest_sound_speed_in_any_direction_in_km/s": 6.59, "lowest_sound_speed_in_any_direction_in_km/s": 3.07, "acoustic_impedance_of_a_polycrystal_in_MRayl": 38.0, "Debye_temperature_from_the_elastic_constants_in_K": 468, "least_lattice_thermal_conductivity_at_300_K_by_Cahill's_model_in_W/(m_K)": 1.09, "lattice_thermal_conductivity_at_300_K_by_Slack's_formula_in_W/(m_K)": null}, "structure": {"cell": {"a": 3.842, "c": 12.734}, "sites": [["Sr", "4e", 0, 0, 0.3529], ["Ru", "2a", 0, 0, 0], ["O", "4c", 0, 0.5, 0], ["O", "4e", 0, 0, 0.1628]], "relaxed_in": "vdW-DF-cx", "starting_structure": "a measured one from the Crystallography Open Database"}, "notes_on_the_results": {"notes": ["Sound, from the elastic constants by VASP's vdW-DF-cx: in a polycrystal 6.32 km/s lengthwise and 3.36 in shear, from a bulk modulus of 150 GPa, a shear modulus of 67.8 GPa and a density of 6.01 g/cm³. Its acoustic impedance is 38.0 MRayl.", "The three waves' speeds in km/s are 6.54, 3.26 and 3.19 along a; 6.49, 3.26 and 3.26 along c. Over all directions they range from 3.07 to 6.59.", "Debye temperature: 468 K, from a mean speed of 3.74 km/s, which is over the single crystal's directions and weights the slowest waves most.", "Cahill's model gives 1.09 W/(m K) at 300 K for the conductivity that its lattice would have as a glass, which is roughly the least that it could have.", "In vdW-DF-cx it is a metal, whose electrons carry and scatter heat, so Slack's estimate is left out."]}, "run_times": {"this_calculation": ["The learned potential PET-OMat, finite-difference Hessian to precondition DFT's relaxation, 8 runs (7 atoms): 8 to 16 s each on 4 vCPUs, summing to 85 s.", "VASP, vdW-DF-cx relaxation in a fixed cell for the elastic constants, 8 runs (7 atoms, 18×18×18 k-mesh, spin-polarised): from 21 min (2 steps) to 2.5 h (3 steps) on 16 vCPUs, summing to 9.7 h.", "Together these used 156 vCPU-hours."]}}